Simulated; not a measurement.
{"formula": "KRu2(P2O7)2", "space_group": "P-1", "property": "magnetic moments under pressure", "method": {"name": "r²SCAN, from cells of slightly less and more volume with the shape and atoms relaxed, at 0 K", "program": "dft", "known_error": "In our tests of r²SCAN on three strongly magnetic metals, the net moment's fall with pressure was within 12% of the measured one in two of them, but three times too small in YFe₂, and in 29 crystals whose d ln m/d ln V was 1 or more, another meta-GGA found no magnetic order in half, and typically differed by a factor of two in the rest."}, "notes": ["The remaining notes are on the crystal's structure and ground state.", "Without a U, r²SCAN can turn an insulating oxide or halide with moments into a metal.", "r²SCAN can give a metal moments that are too large, or that the real one lacks, and can choose the wrong order."], "caution": "The crystal's structure or ground state is in some doubt; see the notes after the results.", "values": {"log_moment_slope_with_log_volume": 0.06, "hydrostatic_bulk_modulus_GPa": 69.9}, "structure": {"cell": {"a": 4.81, "b": 7.197, "c": 7.885, "alpha": 91, "beta": 92.72, "gamma": 106.16}, "sites": [["K", "1a", 0, 0, 0], ["Ru", "1b", 0, 0, 0.5], ["Ru", "1e", 0.5, 0.5, 0], ["P", "2i", 0.0296, 0.6218, 0.754], ["P", "2i", 0.3773, 0.7583, 0.3071], ["O", "2i", 0.1024, 0.8065, 0.6594], ["O", "2i", 0.1171, 0.3565, 0.0816], ["O", "2i", 0.1821, 0.8933, 0.3071], ["O", "2i", 0.191, 0.5466, 0.359], ["O", "2i", 0.3052, 0.5607, 0.7909], ["O", "2i", 0.376, 0.1928, 0.5586], ["O", "2i", 0.4703, 0.7449, 0.1245]], "relaxed_in": "r²SCAN", "starting_structure": "a guess, made by putting other elements into another crystal's structure, and relaxing or resizing it with learned potentials"}, "ground_state": {"method": "r²SCAN", "program": "dft", "energy_above_hull_meV_per_atom": 0, "magnetic_order": "ferromagnetic", "kind_of_order_is_decided_in_this_method": false}, "notes_on_the_results": {"notes": ["With 2% less and more volume (steps of 0.02 in ln V), and the shape and atoms relaxed, in the same magnetic order, the pressure changes by +1.45 and −1.35 GPa, which is a bulk modulus of 69.9 GPa. Each 1% of volume changes a by 0.28%, b by 0.07% and c by 0.50%, and the angles too.", "The integral of the spin density's size, which is 0.15 μB per atom, changes by −0.14% when squeezed and by +0.10% when stretched, so d ln m/d ln V is 0.06. The net moment doesn't change.", "The remaining notes are on the crystal's structure and ground state.", "The magnetic order is undecided, since the lowest states are too close to rank with confidence.", "The ground state leaves out spin–orbit coupling, which is strong on Ru, and can change or remove the moments, and with them the order and any gap."]}, "run_times": {"this_property": ["r²SCAN relaxation in a fixed cell, 9 runs (21 atoms, 360 k-points, spin-polarised): from 74 s (4 steps) to 2.4 min (7 steps) on 16 vCPUs (AMD EPYC), summing to 18 min."]}}